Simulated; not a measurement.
{"formula": "Nd2Te3", "space_group": "Pnma", "property": "a lanthanide's 4f levels, the gap with them, and whether a valence holds", "method": {"name": "r²SCAN+U on the 4f shell, starting from the crystal as relaxed in r²SCAN+rVV10", "program": "our DFT code", "settings": {"U": 5, "valence": 3}, "run_in": "r²SCAN+U, with Nd³⁺ and U = 5 eV", "in_general": "The crystal is recalculated, unmoved, with U on the 4f electrons, their spins usually parallel, without spin–orbit coupling or multiplets. Gaps are mostly too narrow: at U = 5 eV, EuO gets 0.3 eV in its measured cell, against 0.9 measured (Steeneken, arXiv:1203.6771), and less if relaxed without U. Trivalent ions' 4f levels lie too low against anions' states (empty ones by 1.5–2.5 eV in four oxides), widening Ce³⁺'s gaps. Our DFT code or VASP gives the states and their weights on the 4f shell, and our own scripts steer the shell to its valence and read the levels from those weights.", "caveats": ["This method tends to put a trivalent ion's 4f levels too low against an anion's states. At U = 5 eV, measured gaps put that error at 1.5 to 2.5 eV for the empty levels of four oxides. Filled levels seem at least as far off, and the error may be different beside other anions.", "The U of 5 eV was chosen here among published values, partly by the measured gaps of the lanthanides' sesquioxides, which may have included this crystal.", "Our PAW files hold the 4f electrons of Nd in the core, as those of a trivalent ion, so its 4f moments and levels are left out unless a method treats that shell by name."]}, "notes": ["Which orbitals are filled was chosen by a search in PBEsol+U, which doesn't prove that no filling is lower."], "values": {"band_gap_with_the_4f_electrons_by_r²SCAN+U_in_eV": 0.07, "position_of_the_highest_filled_4f_level_by_r²SCAN+U_in_eV": -5.9, "position_of_the_lowest_empty_4f_level_by_r²SCAN+U_in_eV": 1.3, "whether_the_4f_shell_keeps_its_valence_in_r²SCAN+U": true}, "structure": {"cell": {"a": 12.294, "b": 4.411, "c": 11.982}, "sites": [["Nd", "4c", 0.0166, 0.25, 0.1874], ["Nd", "4c", 0.1961, 0.25, 0.4985], ["Te", "4c", 0.1193, 0.25, 0.9428], ["Te", "4c", 0.2748, 0.25, 0.1982], ["Te", "4c", 0.4569, 0.25, 0.8764]], "relaxed_in": "r²SCAN+rVV10", "starting_structure": "a measured one from the Crystallography Open Database"}, "notes_on_the_results": {"notes": ["4f levels: our DFT code calculated the crystal again in r²SCAN+U, with U − J = 5 eV on Nd's 4f electrons, which are in the valence, without spin–orbit coupling and without moving an atom. It started Nd as Nd³⁺, 4f³, with all 4f spins parallel.", "The shell keeps that count. Its empty orbitals take 0.11 electrons more, by mixing with the neighbours' states.", "The highest filled 4f level is centred 5.9 eV below the top of the filled states that are less than half 4f, and the lowest empty one 1.3 eV above that top. This method tends to put a trivalent ion's 4f levels too low against an anion's states. At U = 5 eV, measured gaps put that error at 1.5 to 2.5 eV for the empty levels of four oxides. Filled levels seem at least as far off, and the error may be different beside other anions.", "Band gap with the 4f electrons: 0.07 eV, from states that are 3% 4f to states that are 2% 4f.", "The spin moment on Nd is 3.04 μB, and the net spin moment 6.01 μB per formula unit. By Hund's rules the free ion has an orbital moment too, which is left out here, and which opposes the spin, for J = 9/2 and gJ = 3.27 μB."]}, "run_times": {"this_calculation": ["Our DFT code, r²SCAN+U ground state and band edges, after a search of 4f occupations in PBEsol+U (20 atoms, 12 k-points, spin-polarised): 17 min on 16 vCPUs (Intel Xeon)."]}}